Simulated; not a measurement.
{"formula": "Sc4FeAl", "space_group": "C2/c", "property": "altermagnetism and spin splitting", "method": {"name": "r²SCAN", "program": "dft", "known_error": "Its classing of a given order agreed with a second analysis for all 137 antiferromagnets in our tests, so it is as sure as the calculated order and structure."}, "notes": ["These values belong to the calculated collinear order, which may well not be the real one, and another order would have others.", "The remaining notes are on the crystal's structure and ground state.", "r²SCAN puts the magnetic metals Cr, Fe and Co too low in energy beside many of their compounds, so one that has been made can seem unstable, most of all where that element is among its competing phases.", "r²SCAN can give a metal moments that are too large, or that the real one lacks, and can choose the wrong order."], "caution": "The crystal's structure or ground state is in some doubt; see the notes after the results.", "values": {"is_altermagnet": false, "largest_spin_moment_within_a_sphere_μB": 2.11}, "structure": {"cell": {"a": 8.145, "b": 12.372, "c": 5.379, "beta": 109.92}, "sites": [["Sc", "8f", 0.1122, 0.1729, 0.0615], ["Sc", "8f", 0.2118, 0.4256, 0.3565], ["Fe", "4e", 0, 0.0006, 0.25], ["Al", "4e", 0, 0.6272, 0.25]], "relaxed_in": "r²SCAN", "starting_structure": "a calculated one from the Alexandria database"}, "ground_state": {"method": "r²SCAN", "program": "dft", "energy_above_hull_meV_per_atom": 112, "magnetic_order": "antiferromagnetic", "kind_of_order_is_decided_in_this_method": false}, "notes_on_the_results": {"notes": ["In the calculated order, spins are parallel out to 5.38 Å, and opposed in all of the Fe–Fe pairs at 7.38 Å and in all at 7.41 Å. The real crystal's pattern can be another.", "It isn't an altermagnet, since a translation takes one spin's atoms to the other's, which makes the two spins' bands the same at every k-point. None of the orders that were searched is one.", "The remaining notes are on the crystal's structure and ground state.", "The magnetic order is undecided, since the lowest states are too close to rank with confidence."]}}